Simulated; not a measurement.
{"formula": "InUCl4", "space_group": "C2/c", "property": "Bader charges", "method": {"name": "r²SCAN+U (U = 1 eV on uranium), with Bader's analysis of the density", "program": "our DFT code", "known_error": "In our tests on over 100 crystals, our DFT code's and VASP's mean charges of an element differed by 0.01 e in the median, and by about 0.3 e at most, in perchlorates, where our DFT code's match a calculation with all the electrons."}, "notes": ["A Bader charge is not an oxidation state: in a salt it's usually smaller, and in an alloy it also counts how the atoms share the space.", "Our own script averages the atoms' charges, and gives any maximum of the density on a bond between two like atoms of a non-metal or metalloid to those atoms.", "The values leave out spin–orbit coupling.", "The remaining notes are on the crystal's structure and ground state.", "The ground state's moments on uranium are the spins alone, without the orbital moments that spin–orbit coupling brings. The real moments on uranium, and their order, may be quite different, or they may vanish.", "In our tests on UO₂, CeO₂ and CeF₃, the gap in r²SCAN+U was about 1 to 3 eV too narrow (against the measured gaps in Chen and Kaltsoyannis, J. Phys. Chem. C 126, 11426, 2022; Lukens et al., Chemical Science, 2023; and Itoh et al., Journal of Luminescence, 2009).", "With spin–orbit coupling a gap in r²SCAN+U is usually too narrow, so it needn't be nearer the real one than the gap without.", "r²SCAN+U can choose the wrong magnetic order, or give one to a crystal that really has none."], "caution": "The crystal's structure or ground state is in some doubt; see the notes after the results.", "structure": {"cell": {"a": 16.663, "b": 6.803, "c": 7.361, "beta": 107.56}, "sites": [["In", "4e", 0, 0.238, 0.25], ["U", "4c", 0.25, 0.25, 0], ["Cl", "8f", 0.0961, 0.0888, 0.9697], ["Cl", "8f", 0.1884, 0.416, 0.6369]], "relaxed_in": "r²SCAN+U (U = 1 eV on uranium)", "starting_structure": "a calculated one from the Alexandria database"}, "values": {"mean_charges_e": {"In": 0.81, "U": 2.15, "Cl": -0.74}, "mean_basin_volumes_Å3": {"In": 36.3, "U": 22.0, "Cl": 34.2}}, "ground_state": {"method": "r²SCAN+U", "program": "our DFT code", "energy_above_hull_meV_per_atom": 55, "magnetic_order": "ferromagnetic", "kind_of_order_is_decided_in_this_method": false}, "notes_on_the_results": {"notes": ["The remaining notes are on the crystal's structure and ground state.", "The magnetic order is undecided, since the lowest states are too close to rank with confidence.", "The gap depends on the order: in r²SCAN+U and on the same k-points, another state, with opposed spins and no net moment, has a gap that is 0.07 eV wider."]}, "run_times": {"this_property": ["Our DFT code, r²SCAN+U single point with Bader charges (12 atoms, 100 k-points, spin-polarised): 68 s on 16 vCPUs (Intel Xeon)."]}}